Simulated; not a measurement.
{"formula": "Lu5Pt3", "space_group": "P6_3/mcm", "property": "electric field gradients and quadrupole couplings", "method": {"name": "r²SCAN", "program": "dft", "known_error": "These runs use's own PAW data, which differ from the ground state's."}, "notes": ["The gradients are for atoms at rest. Vzz is the tensor's principal value of largest size. A coupling is the size of eQVzz/h, for the isotope's tabulated quadrupole moment Q (Stone, IAEA, INDC(NDS)-0833, 2021). A site's number counts its element's sites in the structure's order.", "Spin–orbit coupling is left out, which can move the gradients at and beside Lu and Pt. In our tests it moved some heavy elements' by next to nothing, and Bi's in Bi₂Se₃ by over half.", "We haven't compared a gradient at Pt with measurement, so the known error doesn't cover it."], "caution": "Some of these results are doubtful; see the notes after them.", "structure": {"cell": {"a": 8.278, "c": 5.947}, "sites": [["Lu", "4d", "1/3", "2/3", 0], ["Lu", "6g", 0.2466, 0, 0.25], ["Pt", "6g", 0.6047, 0, 0.25]], "relaxed_in": "r²SCAN", "starting_structure": "a calculated one from the Materials Project"}, "values": {"sites": {"Lu1": {"Vzz_1e21_V_per_m2": 15.9, "asymmetry": 0.0, "isotope": "175Lu", "quadrupole_coupling_size_MHz": 1341, "highest_NQR_line_MHz": 287}, "Lu2": {"Vzz_1e21_V_per_m2": -11.8, "asymmetry": 0.04, "isotope": "175Lu", "quadrupole_coupling_size_MHz": 999, "highest_NQR_line_MHz": 214}, "Pt": {"Vzz_1e21_V_per_m2": -7.4, "asymmetry": 0.63, "Vzz_axis": "at right angles to c"}}}, "ground_state": {"method": "r²SCAN", "program": "dft", "energy_above_hull_meV_per_atom": 29, "magnetic_order": "none"}, "notes_on_the_results": {"notes": ["By Löwdin's projections in the DFT code, Pt's d orbitals hold 8.98 electrons, and dxy + dx²−y² − (dxz + dyz)/2 − dz² is +0.03, with z along the axis of Vzz. These counts move charge from anions to cations, so they compare only between sites with like neighbours, and to about 0.03 electron. A positive imbalance makes Vzz more positive, but uneven p orbitals, which aren't counted, often outweigh it.", "The gradient at Pt is what is left of large parts that cancel.", "At Lu1 and Lu2, a coarser mesh of k-points may change the gradient by up to a quarter, or by 0.04 × 10²¹ V/m² where it is small."]}, "run_times": {"this_property": ["r²SCAN single point with electric field gradients (16 atoms, 704 k-points): 2.3 min on 4 vCPUs (Intel Xeon).", "r²SCAN single point with electric field gradients on a coarser k-mesh as a check (16 atoms, 324 k-points): 3.3 min on 4 vCPUs (Intel Xeon).", "r²SCAN single point (16 atoms, 324 k-points): 2.4 min on 4 vCPUs (Intel Xeon).", "Together these used 32 vCPU-minutes."]}}